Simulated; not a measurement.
{"formula": "Hf2PdPt3", "space_group": "P4mm", "property": "optical response and colour of a metal", "method": {"name": "r²SCAN", "program": "dft", "known_error": "In our tests on 21 metals, its reflectance near 633 nm missed the measured one by 4 percentage points in the median, but by 19 to 28 in copper, TiN and AuAl₂, and in an earlier test by 38 in VN."}, "notes": ["The spectrum is that of independent particles, without local fields or spin–orbit coupling. The free electrons' damping isn't calculated, but taken as 0.1 eV. The transitions between bands are smeared by 0.1 eV, and their lifetimes, which would smooth peaks and dips, are left out.", "A reflectance is a flat surface's at normal incidence, and the colour is that of its mirror reflection in daylight. They and ε are means over polarisations. The film is free-standing and has that mean ε, and the sunlight is AM1.5G. The sphere is far smaller than the wavelength, and a value for a range is a mean over photon energy. The dip is the lowest clear local minimum from 390 to 750 nm, and its place is only rough.", "The lowest plasmon is taken as the first energy at which ε₁ rises through zero with an ε₂ under 2, or under 5 if that zero is sharp. The strongest peak of energy loss can lie far higher. Over 8 eV ε₁ often grazes zero, so the plasmon can be many eV wide, and another zero could have counted. Its energy hasn't been tested against measurement."], "structure": {"cell": {"a": 3.433, "c": 8.7}, "sites": [["Hf", "1a", 0, 0, 0], ["Hf", "1b", 0.5, 0.5, 0.4971], ["Pd", "1a", 0, 0, 0.6635], ["Pt", "1a", 0, 0, 0.3444], ["Pt", "1b", 0.5, 0.5, 0.159], ["Pt", "1b", 0.5, 0.5, 0.8372]], "relaxed_in": "r²SCAN", "starting_structure": "a calculated one from the Open Quantum Materials Database"}, "values": {"unscreened_plasma_energy_of_free_electrons_eV": 4.44, "least_unscreened_plasma_energy_over_polarisations_eV": 3.79, "polarisation_of_plasmon_and_onset": "across c", "lowest_plasmon_eV": 11.55, "interband_onset_eV": null, "reflectance_percent": {"450 nm": 39, "550 nm": 38, "633 nm": 42, "650 nm": 43}, "permittivity_at_633_nm": {"ε1": 4.1, "ε2": 11}, "dip_in_reflectance": {"wavelength_nm": 510, "reflectance_percent": 37}, "interband_ε2": {"0.5 eV": 30, "0.75 eV": 22, "1 eV": 18, "1.25 eV": 22, "1.5 eV": 17, "2 eV": 11, "3 eV": 12, "5 eV": 15}, "colour_CIELAB": {"L*": 68, "a*": 3, "b*": -1, "C*": 3}, "sunlight_absorbed_by_an_opaque_piece_percent": 51, "daylight_through_a_10_nm_film_percent": 38, "width_of_hyperbolic_range_eV": 0.0, "absorption_of_a_small_sphere_in_water_um2_per_um3": {"400 to 700 nm": 12, "700 to 1350 nm": 6.9}, "mean_interband_ε2_from_800_to_2500_nm": 21}, "ground_state": {"method": "r²SCAN", "program": "dft", "energy_above_hull_meV_per_atom": 70, "magnetic_order": "none"}, "notes_on_the_results": {"notes": ["The free electrons' plasma energy is 4.44 eV (4.7 across c and 3.8 along c). The plasmon is given for light polarised across c, where the crystal conducts best. That polarisation's ε₁ first rises through zero at 1.08 eV, but with an ε₂ of 25 that is too damped to count as a plasmon. The lowest zero that is sharp, or has little loss, is the plasmon at 11.55 eV.", "Up to 8 eV, the mean ε₂ of the transitions between bands has a local peak of 21 at 4.3 eV. For light polarised across c, the ε₂ of the transitions between bands is already over 1 at 0.3 eV, the lowest energy that is looked at, so no onset is given. A clear window, in which it stays under 1 just above the plasmon, is looked for only where the plasmon lies under 5 eV.", "At 633 nm, depending on the polarisation, it reflects 44% across c and 37% along c, a contrast of 6 points by the unrounded values.", "Between 0.5 and 5 eV, a small sphere of it in water absorbs with its most prominent peak at 2.00 eV, where its cross-section for each volume is 13 μm² per μm³ and ε is 1.5 + 11i for the polarisation that absorbs most. By 5 eV that cross-section has risen further, to 37. The sphere's plasmon needs ε₁ near −3.5 and a small ε₂.", "From 1.25 eV to 1.89 eV, ε₁ is negative for one polarisation and positive for another, and that is the widest of several such stretches. But to count as hyperbolic it has to be larger in size than ε₂ in both, and no such range is 0.05 eV wide. Within that stretch it comes nearest at 1.56 eV, where ε is −4.7 + 19i across c and 9.1 + 10i along c."]}, "run_times": {"this_property": ["r²SCAN single point with independent-particle optics (6 atoms, 588 k-points, 147-point k-mesh for the optics, 125 bands, k·p interpolation between the k-points): 69 s on 4 vCPUs (AMD EPYC)."]}}